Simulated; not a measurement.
{"series": "Substitutes for P, and its vacancy, at the perfect 60° dislocation (P core) in InP", "what_changes": "the defect", "about": "These values are gathered from the members' own records, and the series may have further members that aren't given here. A pair of members is compared in the methods that have both. The methods disagree on it if two put it in opposite orders, each by more than any stated margin, and it's otherwise too close to tell if one is within that margin. Signs are counted likewise. A percentage is null where the mean size is within the margin. Agreement between methods doesn't show that they're right.", "quantities": [{"quantity": "the binding energy at the best place found, with the Fermi level at mid-gap unless a note says otherwise, in eV (positive for attraction)", "methods_and_checks": ["Plane-wave PAW DFT, on periodic arrays of dislocations 1 to 4 nm apart. r²SCAN relaxed the structures, and the other methods are single points. This kind of calculation missed its small check against measurements. In Si, r²SCAN binds neutral O 44% and neutral B 90% more strongly than measured, and neutral Au 53% more weakly, though measurements average over sites. A weaker check of sites, mostly against images of nitride alloys, passed with 9 of 10: in eight cases in GaN, AlN and diamond (four from one experiment) r²SCAN puts the solute on the observed side of the core, as its size alone would, and in GaN it picks the dislocation that gathers more Al, but not the one that gathers more Mg. Binding energies in other hosts, and the charge levels, are unchecked."], "members": [{"member": "vacancy", "note": "Its charge is +1 at the core and +1 in the perfect crystal. Its Fermi level is 63% of the way up the gap. Its record lists doubts.", "r²SCAN": 2.11, "HSE06": 2.18, "dielectric-dependent r²SCAN hybrid": 2.19}, {"member": "C", "note": "Its charge is +1 at the core and −1 in the perfect crystal. Its Fermi level is 63% of the way up the gap. Its record lists doubts.", "r²SCAN": 0.91, "HSE06": 1.09, "dielectric-dependent r²SCAN hybrid": 0.87}, {"member": "N", "note": "Its Fermi level is 63% of the way up the gap.", "r²SCAN": 0.83, "HSE06": 0.89, "dielectric-dependent r²SCAN hybrid": 0.89}, {"member": "O", "note": "Its charge is +1 at the core and +1 in the perfect crystal. Its Fermi level is 63% of the way up the gap. Its record lists doubts.", "r²SCAN": 1.71, "HSE06": 1.9, "dielectric-dependent r²SCAN hybrid": 1.86}, {"member": "Si", "note": "Its charge is +1 at the core and −1 in the perfect crystal. Its Fermi level is 63% of the way up the gap. Its record lists doubts.", "r²SCAN": 1.23, "HSE06": 1.41, "dielectric-dependent r²SCAN hybrid": 1.2}, {"member": "S", "note": "Its charge is +1 at the core and +1 in the perfect crystal. Its Fermi level is 63% of the way up the gap. Its record lists doubts.", "r²SCAN": 0.48, "HSE06": 0.49, "dielectric-dependent r²SCAN hybrid": 0.49}, {"member": "Ga", "note": "Its charge is +2 at the core and −1 in the perfect crystal. Its Fermi level is 63% of the way up the gap. Its record lists doubts.", "r²SCAN": 2.43, "HSE06": 2.82, "dielectric-dependent r²SCAN hybrid": 2.45}, {"member": "Ge", "note": "Its charge is +1 at the core and −1 in the perfect crystal. Its Fermi level is 63% of the way up the gap. Its record lists doubts.", "r²SCAN": 1.05, "HSE06": 1.24, "dielectric-dependent r²SCAN hybrid": 1.01}, {"member": "As", "note": "Its Fermi level is 63% of the way up the gap.", "r²SCAN": 0.13, "HSE06": 0.13, "dielectric-dependent r²SCAN hybrid": 0.13}, {"member": "Se", "note": "Its charge is +1 at the core and +1 in the perfect crystal. Its Fermi level is 63% of the way up the gap. Its record lists doubts.", "r²SCAN": 0.39, "HSE06": 0.43, "dielectric-dependent r²SCAN hybrid": 0.43}, {"member": "In", "note": "Its charge is +2 at the core and 0 in the perfect crystal. Its Fermi level is 63% of the way up the gap. Its record lists doubts.", "r²SCAN": 2.65, "HSE06": 2.94, "dielectric-dependent r²SCAN hybrid": 2.68}, {"member": "Sb", "note": "Its charge is +2 at the core and 0 in the perfect crystal. Its Fermi level is 63% of the way up the gap. Its record lists doubts."}, {"member": "Te", "note": "Its charge is +1 at the core and +1 in the perfect crystal. Its Fermi level is 63% of the way up the gap. Its record lists doubts.", "r²SCAN": 0.44, "HSE06": 0.45, "dielectric-dependent r²SCAN hybrid": 0.44}, {"member": "Bi", "note": "Its charge is +2 at the core and 0 in the perfect crystal. Its Fermi level is 63% of the way up the gap. Its record lists doubts.", "dielectric-dependent r²SCAN hybrid": 0.5}]}]}